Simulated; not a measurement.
{"title": "Dissociative adsorption, on bare MgO(100): H₂S dissociates at a bond to H", "sort": "dissociative adsorption", "process": "Steps of this sort occur in chemical vapour and atomic layer deposition. These molecules and this surface are one of many combinations that were calculated for comparison, and need not be a working process.", "equation": "H₂S → SH* + H*", "notation": "A star marks what is bound to the surface.", "surface": "bare MgO(100)", "molecules": ["H₂S, hydrogen sulfide"], "series": [{"series": "on several surfaces: H₂S dissociates at a bond to H", "what_changes": "the surface", "here": "bare MgO(100)"}, {"series": "on bare MgO(100): HY dissociates at a bond to H", "what_changes": "the molecule HY", "here": "H₂S"}], "method": {"slab": "The slab was cut from the bulk crystal, with 3 planes, of which the lowest is held. Its back is bare and relaxed. The cell has r²SCAN+rVV10's own lattice constants. For this record DFT relaxed all but the 32 held atoms of the slab's 96 (Mg₄₈O₄₈), in a periodic cell of 11.87 by 11.87 Å at 90° (1.41 nm²) that is 22.5 Å high.", "dft": "Plane-wave PAW DFT in our DFT code, with a cutoff of 540 eV (around which the plane waves fade out), the Γ point alone, Gaussian smearing of 0.01 eV and a dipole correction. Each gas is one molecule in a box, at the same cutoff. Structures were converged on r²SCAN+rVV10's own forces, to 0.03 eV/Å unless a doubt says otherwise, by our optimiser, in which a learned potential only chooses the next point. Each energy is then a single point with a search for lower electronic states, magnetic ones included. The values in HSE06-D3(BJ), rev-vdW-DF2, RPBE and ωB97M-V are such single points on r²SCAN+rVV10's structures, and not those methods' own minima or saddles. RPBE has no dispersion term, so can put a state that dispersion binds, as it does a large adsorbed molecule, far too high.", "search": "Paths were searched with the potential PET-MAD (PET-MAD-S 1.6, learned from r²SCAN without spin), with D3(BJ) added. From 1 choice of reacting atoms it relaxed 195 poses with the bonds half made, tried to climb from 7 of them to saddles, and drove the bonds from 20 other starts, and found 27 paths, repeats included. A second learned potential made 121 further searches for saddles and relaxed 200 poses of the adsorbed gas. One of the lowest paths was then tried in DFT. A lower path, or another reaction altogether, may exist. Any barrier between the gas and the path's start wasn't searched for in DFT.", "zero_point_terms": "They are harmonic, from the vibrations of 13 atoms at and around the reacting bonds, with all the others held. Each is for r²SCAN+rVV10's own states, and needn't suit a method whose value is between others."}, "known_errors": ["This sort of step missed our check against measurements. Against 2 measured activation energies of water's and methanol's sticking on Si(001), with zero-point terms added, r²SCAN+rVV10 was off by 0.45 eV on average (123% of their mean size), and too low in each. On the same structures the error was 0.27 eV (74%) in HSE06-D3(BJ), 0.33 eV (92%) in rev-vdW-DF2, 0.15 eV (40%) in RPBE. An apparent activation energy of sticking is only a rough measure of the saddle's energy from the gas. No precursor was checked.", "In 97 random steps of this kind, searched with one potential, a second search with twice the tries found a path more than 0.1 eV lower, or one with no barrier, in 16, where barriers averaged 0.9 eV. Three slower ones hadn't ended, and neither search can find a mechanism that wasn't among its routes.", "On our structures, mostly of non-metals, VASP's single points repeated 133 of r²SCAN+rVV10's barriers to 0.008 eV on average (1% of their mean size), and 159 reaction energies to 0.012 eV (1%). A finer k-mesh moved such values by under 0.01 eV on average (under 1%), and by 0.17 eV at most.", "Energies are electronic ones, extrapolated to no smearing, with no zero-point, thermal or entropy terms and no spin–orbit coupling. They hold for this slab and coverage, and the slab's size wasn't varied for this case."], "reacting_bonds": {"site_and_mechanism": "with the molecule's H brought to an O atom bonded to five Mg, and its S to a Mg atom bonded to five O, across the bond between those", "bonds_to_form": ["H98–O90", "S97–Mg74"], "bonds_to_break": ["H98–S97"], "bonds_free_to_break_or_stay": ["O90–Mg74"]}, "outcome": "No barrier was found along this path. DFT followed it downhill to the reacted state. It starts 0.16 eV below the reactants apart, with the gas's nearest atom 3.0 Å from one of the surface's. That took a rough scan of the bonds' lengths out of a shallow minimum, which rose by no more than 0.01 eV. The gas can also stay whole, as the adsorbed complex, and the barrier from that is unknown.", "values": [{"quantity": "barrier from the path's start to its end", "definition": "No saddle was found, in r²SCAN+rVV10. The other methods didn't test that.", "eV": {"r²SCAN+rVV10": 0.0}}, {"quantity": "adsorption energy", "definition": "The energy of the adsorbed complex less that of the reactants apart. It's negative where the gas binds, before it reacts. Only places near the reacting sites were searched.", "eV": {"r²SCAN+rVV10": -0.39, "HSE06-D3(BJ)": -0.49, "rev-vdW-DF2": -0.31, "RPBE": 0.04, "ωB97M-V": -0.28}, "agreement": "The slab's 4 methods with dispersion agree on the sign, and span 0.21 eV, or 54% of r²SCAN+rVV10's value. RPBE, without dispersion, has the opposite sign to r²SCAN+rVV10.", "zero_point_term_to_add_eV": {"r²SCAN+rVV10": 0.04}}, {"quantity": "reaction energy", "definition": "The energy of the path's end less that of the reactants apart. It's negative where the step releases energy. The product is the minimum in which this path ends, and may not be the lowest.", "eV": {"r²SCAN+rVV10": -0.65, "HSE06-D3(BJ)": -0.82, "rev-vdW-DF2": -0.47, "RPBE": -0.09, "ωB97M-V": -0.55}, "agreement": "The slab's 4 methods with dispersion agree on the sign, and span 0.35 eV, or 54% of r²SCAN+rVV10's value. RPBE, without dispersion, has the same sign as r²SCAN+rVV10.", "zero_point_term_to_add_eV": {"r²SCAN+rVV10": 0.1}}], "notes": ["A separate search over sites and conformers found no product of this equation alone that lies more than 0.05 eV below this path's."], "states": {"about": "All of these are r²SCAN+rVV10's, unless a key names another method. An atom's number is its place in the cell, and a bonded neighbour is any atom within about 1.3 times the sum of the covalent radii, which at a saddle can be a mere contact. Energies count from the surface before the step, with any arriving gas far away. Stiff vibrations are the harmonic ones above 1300 cm⁻¹, of the atoms around the reacting bonds alone. A slab's gap and edges are those of the whole thin slab at its k-points, surface states and underside included, so they aren't the material's own. Where a molecule has no bound empty level, its LUMO is a state of its box. The dipole is the whole cell's, and is positive where its positive end is on top.", "in_order": [{"state": "the surface before the step", "is": "a minimum", "lengths_Å": {"O90–Mg74": 2.1}, "bonded_neighbours_Å": {"Mg74": "O58 2.08, O90 2.10, O89 2.10, O85 2.10, O86 2.10", "O90": "Mg74 2.10, Mg79 2.10, Mg78 2.10, Mg75 2.10, Mg42 2.12"}, "bader_charges_e": {"Mg74": 1.74, "O90": -1.74}, "gap_eV": {"r²SCAN+rVV10": 4.09, "HSE06-D3(BJ)": 4.89}, "band_edges_from_the_vacuum_eV": {"r²SCAN+rVV10": {"highest_filled": -5.45, "lowest_empty": -1.36}, "HSE06-D3(BJ)": {"highest_filled": -6.1, "lowest_empty": -1.22}}, "dipole_e_Å": 0.0}, {"state": "the arriving gas", "is": "a molecule of H₂S", "lengths_Å": {"H98–S97": 1.34}, "stiff_vibrations_per_cm": [2703, 2716], "bonded_neighbours_Å": {"S97": "H99 1.34, H98 1.34", "H98": "S97 1.34"}, "bader_charges_e": {"S97": 0.05, "H98": -0.03}, "homo_lumo_gap_eV": {"r²SCAN+rVV10": 6.17, "HSE06-D3(BJ)": 6.44}}, {"state": "the adsorbed complex", "is": "a minimum off the path, the lowest that was found with the gas whole, which may lie at another site", "energy_eV": -0.39, "lengths_Å": {"H98–S97": 1.41, "S97–Mg74": 2.86, "H98–Mg74": 2.32}, "stiff_vibrations_per_cm": [1936, 2689], "bonded_neighbours_Å": {"Mg74": "O85 2.07, O86 2.10, O89 2.11, O58 2.13, O90 2.17, S97 2.86", "S97": "H99 1.34, H98 1.41, Mg74 2.86", "H98": "S97 1.41"}, "bader_charges_e": {"Mg74": 1.75, "S97": -0.23, "H98": 0.17, "sum over the atoms from the gas": -0.1}, "gap_eV": {"r²SCAN+rVV10": 4.11, "HSE06-D3(BJ)": 4.91}, "dipole_e_Å": -0.19}, {"state": "the path's start", "is": "no minimum, but the point from which DFT's free relaxation began, as the potential's search placed it", "energy_eV": -0.16, "lengths_Å": {"H98–O90": 3.03, "S97–Mg74": 3.99, "H98–S97": 1.34, "O90–Mg74": 2.11}}, {"state": "the path's end", "is": "a minimum", "energy_eV": -0.65, "lengths_Å": {"H98–O90": 1.03, "S97–Mg74": 2.56, "H98–S97": 1.97, "O90–Mg74": 2.35}, "stiff_vibrations_per_cm": [2524, 2669], "bonded_neighbours_Å": {"Mg74": "O85 2.01, O86 2.12, O89 2.13, O58 2.23, O90 2.35, S97 2.56", "O90": "H98 1.03, Mg79 2.09, Mg75 2.17, Mg78 2.21, Mg42 2.22, Mg74 2.35", "S97": "H99 1.34, Mg74 2.56", "H98": "O90 1.03"}, "bader_charges_e": {"Mg74": 1.74, "O90": -1.58, "S97": -0.68, "H98": 0.54, "sum over the atoms from the gas": -0.23}, "gap_eV": {"r²SCAN+rVV10": 3.49, "HSE06-D3(BJ)": 4.06}, "dipole_e_Å": -0.63}]}, "structures": {"about": "Positions in Å of the reacting groups and the atoms that hold them, with the vacuum along +z. The slab is periodic in its plane, so two bonded atoms may be printed a cell apart. The minima and saddles are r²SCAN+rVV10's.", "the path's start": "Mg42 7.40 4.44 8.12; O58 5.92 2.96 8.13; Mg74 5.91 2.96 10.22; Mg75 5.91 5.93 10.20; Mg78 8.88 2.96 10.21; Mg79 8.88 5.93 10.20; O85 4.43 1.48 10.24; O86 4.43 4.44 10.24; O89 7.40 1.48 10.25; O90 7.40 4.44 10.26; S97 6.70 3.46 14.10; H98 6.99 4.47 13.27; H99 6.13 4.29 15.00", "the path's end": "Mg42 7.39 4.43 8.09; O58 5.92 2.97 8.15; Mg74 5.81 2.86 10.38; Mg75 5.85 5.99 10.20; Mg78 8.94 2.89 10.22; Mg79 8.95 5.99 10.20; O85 4.39 1.44 10.22; O86 4.43 4.46 10.22; O89 7.42 1.47 10.20; O90 7.46 4.53 10.31; S97 6.63 3.16 12.79; H98 7.29 4.24 11.28; H99 5.93 4.20 13.28"}, "run_times": ["search for the step's paths with the learned potential PET-MAD and D3(BJ) (99 atoms): 707 s on 16 vCPUs (AMD EPYC).", "first guesses at the step's saddles with the learned potential PET-MAD and D3(BJ) (99 atoms): 185 s on 16 vCPUs (AMD EPYC).", "searches for saddles and their ends with a learned potential, and not DFT, 3 runs (99 atoms): 3 to 46 s each on one shared H100.", "turning groups about their bonds, with no energies: 2 s on 4 vCPUs (Intel Xeon).", "relaxations with a learned potential, and not DFT, 2 runs (99 atoms): 13 to 16 s each on one shared H100.", "checks of the proposed structures with the learned potential PET-MAD and D3(BJ), 2 runs (99 atoms): 17 to 65 s each on 8 vCPUs (Intel Xeon).", "r²SCAN+rVV10 relaxation in our DFT code, with the learned potential PET-MAD choosing the steps, 7 runs (96 to 99 atoms): 34 to 87 s each on 16 vCPUs (AMD EPYC, Intel Xeon).", "r²SCAN+rVV10 single point in our DFT code, with a search for lower electronic states, 9 runs (96 to 99 atoms): 43 to 325 s each on 16 vCPUs (AMD EPYC, AMD EPYC 9755, Intel Xeon).", "r²SCAN+rVV10 relaxation of a molecule in our DFT code, with the learned potential PET-MAD choosing the steps (3 atoms): 14 s on 8 vCPUs (AMD EPYC).", "r²SCAN+rVV10 single point of a molecule in our DFT code, with a search for lower electronic states (3 atoms): 20 s on 8 vCPUs (AMD EPYC).", "r²SCAN+rVV10 search for saddles and their ends in our DFT code, with the learned potential PET-MAD choosing the steps (99 atoms): 382 s on 16 vCPUs (Intel Xeon).", "search for the lowest product with the learned potential PET-MAD and D3(BJ) (99 atoms): 284 s on 16 vCPUs (Intel Xeon).", "rev-vdW-DF2 single point of a molecule in our DFT code, with a search for lower electronic states (3 atoms): 12 s on 8 vCPUs (AMD EPYC).", "RPBE single point of a molecule in our DFT code, with a search for lower electronic states (3 atoms): 6 s on 8 vCPUs (AMD EPYC).", "HSE06-D3(BJ) single point of a molecule in our DFT code, with a search for lower electronic states (3 atoms): 11 s on 8 vCPUs (AMD EPYC).", "ωB97M-V single point of a molecule in our DFT code, with a search for lower electronic states (3 atoms): 30 s on 8 vCPUs (AMD EPYC).", "rev-vdW-DF2 single point in our DFT code, with a search for lower electronic states (96 atoms): 43 s on 16 vCPUs (Intel Xeon).", "RPBE single point in our DFT code, with a search for lower electronic states (96 atoms): 31 s on 16 vCPUs (AMD EPYC).", "HSE06-D3(BJ) single point in our DFT code, with a search for lower electronic states (96 atoms): 11 s on one H200.", "ωB97M-V single point in our DFT code, with a search for lower electronic states (96 atoms): 16 s on one H200.", "rev-vdW-DF2 single points on 2 structures in our DFT code, with a search for lower electronic states (99 atoms): 55 s on 16 vCPUs (AMD EPYC).", "RPBE single points on 2 structures in our DFT code, with a search for lower electronic states (99 atoms): 68 s on 16 vCPUs (AMD EPYC 9755).", "HSE06-D3(BJ) single points on 2 structures in our DFT code, with a search for lower electronic states (99 atoms): 529 s on 16 vCPUs (AMD EPYC 9755).", "ωB97M-V single points on 2 structures in our DFT code, with a search for lower electronic states (99 atoms): 44 s on one H100.", "r²SCAN+rVV10 force constants by finite differences in our DFT code, 3 runs (96 to 99 atoms): 374 to 620 s each on 16 vCPUs (AMD EPYC, Intel Xeon).", "r²SCAN+rVV10 force constants by finite differences in our DFT code (3 atoms): 31 s on 8 vCPUs (AMD EPYC)."]}